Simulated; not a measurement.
{"pair": "Y–Rh", "atomic_numbers": [39, 45], "series": ["Short-range repulsion between Y and another atom", "Short-range repulsion between Rh and another atom"], "about": "The energy of two neutral atoms as they're pushed together, over that of the separate atoms in the same method. It sets how an ion scatters and slows in plasma etching, sputtering and implantation. Each value is that of the lowest electronic state found with the nuclei at rest. A real collision can be too fast to stay in that state, and can eject electrons, and in a solid the neighbours change the last few eV.", "method": "All-electron calculations in PySCF, spin-unrestricted, with scalar relativity (spin-free X2C), Gaussian nuclei, density fitting and no spin–orbit coupling. The basis is Dyall's uncontracted all-electron triple-zeta one, to which we added even-tempered diffuse functions, and d and f functions in its gaps. It has no counterpoise correction. Of the functionals, r²SCAN is the main one, and only ωB97M-V has a term for dispersion.", "search": "At each distance r²SCAN searched the spins and the numbers of filled σ, π, δ and φ orbitals, in the like double-zeta basis, with real orbitals and the symmetry C2v. It moved one electron at a time, tried the neighbouring distances' configurations and orbitals, and tried opposite spins on the two atoms. The other methods ranked up to twelve of its configurations within 2 eV of its lowest, in that basis. Its own lowest few and each of theirs were then run in the triple-zeta basis, where each method gives its lowest. They all start from r²SCAN's orbitals, so they can miss a state that it puts higher or lacks, as where Hartree–Fock would part the two spins further, or slide into another of the same symmetry. No solution's stability was tested, so one may be a saddle point, and too high. For each free atom, up to eight within 2 eV were run in every method. A d-block atom was also run from every high-spin filling of its s and d orbitals, and of their hybrids. Under about 100 eV, Hartree–Fock then made a like search of its own for the pair, and gives the lower of its two results. MP2 and CCSD(T) weren't run on that search's states.", "correlated_methods": "CCSD(T) is unrestricted MP2 in the triple-zeta basis, plus the difference between CCSD(T) and MP2 in the double-zeta one, without its highest empty orbitals. For the pair it's the lowest over the configurations that are lowest in r²SCAN, ωB97M-V or MP2. A run with an amplitude over 0.6 has broken down, and isn't counted, for the pair or for an atom. CCSD(T) also needs the same Hartree–Fock determinant in both bases. So under 100 eV it isn't given where a jump in the difference between their MP2 correlation energies suggests otherwise, as at about 0.2% of points. MP2 and CCSD(T) correlate the outer 28 of the 84 electrons, and are given only at distances where a gap still lies between those and the rest. In MP2 tests of four heavy pairs that freeze shallow shells, that raised the repulsion by up to 4% at 20 to 110 eV, and by up to 16% at a few eV.", "formulas": "ZBL, Kr–C and Molière aren't calculations of this pair. They're the general screened Coulomb formulas that simulators of sputtering and implantation use, with the last two on Firsov's screening length, as in SDTrimSP's manual (Mutzke et al., report IPP 2019-02).", "numerical_checks": "A sample of 89 pairs was searched again, about twice as widely. Atoms with open d shells are the hardest to search, and there is one such atom in 39 of those pairs, and two in 14. Of the sample's 1845 distances, the second search was over 0.05 eV lower at 5 (at worst by 0.08 eV, for Mg–La at 2.2 Å, or 4% of its energy of 2.11 eV), and the first at 4 (at worst by 0.12 eV, for Br–Zr at 2 Å, or 7.1% of its energy of -1.67 eV). At 24 test geometries of 12 pairs, a much finer grid, exact integrals on the same density, and dropping fewer nearly dependent functions each moved r²SCAN's repulsion by at most 0.004 eV, and at most 0.7%.", "lab_check": "This sort of pair hasn't been checked against measurements, which we have only for pairs of noble gases. Pairs of noble gases missed our check against 26 curves of 14 pairs, which were fitted to the scattering of fast beams between 1954 and 1974, and mostly come from one review (Leonas, Sov. Phys. Usp. 15, 266 (1973)). At the middles of those curves, from 0.4 to 78 eV, r²SCAN's closest approach is off by a mean 5.4% (the mark was 5%, the signed mean is +3.7% and the worst 13%), CCSD(T)'s by 5.4% and the ZBL formula's by 9.7%. In its changes between pairs, of a mean 0.61 Å, r²SCAN is off by 21% (the mark was a third), with the right sign in 219 of the 222 over 0.1 Å.", "doubts": ["Some of these results are doubtful; see the notes after them."], "free_atoms_in_r²SCAN": {"Y": {"spin": 1, "highest_filled_level_eV": -3.2}, "Rh": {"spin": 3, "highest_filled_level_eV": -4.94, "spin_in_other_methods": {"LDA": 1, "MP2": 1}}}, "energies_eV": [{"distance_Å": 0.3, "r²SCAN": 10483.7, "LDA": 10457.1, "PBE0": 10477.1, "ωB97M-V": 10483.4, "Hartree–Fock": 10496.5, "MP2": 10494.1, "CCSD(T)": 10495.1, "ZBL": 10756.4, "Kr–C": 10269.1, "Molière": 10888.2}, {"distance_Å": 0.35, "r²SCAN": 7124.9, "LDA": 7102.3, "PBE0": 7119.8, "ωB97M-V": 7125.0, "Hartree–Fock": 7137.8, "ZBL": 7207.3, "Kr–C": 6875.4, "Molière": 7624.4}, {"distance_Å": 0.4, "r²SCAN": 5056.0, "LDA": 5038.2, "PBE0": 5053.4, "ωB97M-V": 5057.1, "Hartree–Fock": 5071.7, "ZBL": 4998.2, "Kr–C": 4752.8, "Molière": 5506.1}, {"distance_Å": 0.45, "r²SCAN": 3548.1, "LDA": 3534.0, "PBE0": 3545.5, "ωB97M-V": 3548.3, "Hartree–Fock": 3556.1, "MP2": 3551.2, "CCSD(T)": 3552.4, "ZBL": 3563.0, "Kr–C": 3371.4, "Molière": 4064.6}, {"distance_Å": 0.5, "r²SCAN": 2555.3, "LDA": 2543.2, "PBE0": 2553.0, "ωB97M-V": 2555.0, "Hartree–Fock": 2562.4, "MP2": 2555.7, "CCSD(T)": 2557.4, "ZBL": 2597.4, "Kr–C": 2443.3, "Molière": 3049.4}, {"distance_Å": 0.6, "r²SCAN": 1438.0, "LDA": 1429.4, "PBE0": 1436.9, "ωB97M-V": 1438.6, "Hartree–Fock": 1444.9, "MP2": 1439.2, "CCSD(T)": 1440.7, "ZBL": 1454.4, "Kr–C": 1350.9, "Molière": 1775.9}, {"distance_Å": 0.7, "r²SCAN": 860.7, "LDA": 853.9, "PBE0": 860.0, "ωB97M-V": 861.4, "Hartree–Fock": 867.0, "MP2": 862.0, "CCSD(T)": 863.4, "ZBL": 858.4, "Kr–C": 787.5, "Molière": 1067.4}, {"distance_Å": 0.8, "r²SCAN": 518.4, "LDA": 512.5, "PBE0": 517.6, "ωB97M-V": 518.7, "Hartree–Fock": 524.4, "MP2": 518.6, "CCSD(T)": 520.2, "ZBL": 526.7, "Kr–C": 477.2, "Molière": 655.7}, {"distance_Å": 0.9, "r²SCAN": 307.5, "LDA": 302.9, "PBE0": 307.0, "ωB97M-V": 307.9, "Hartree–Fock": 312.7, "MP2": 307.1, "CCSD(T)": 308.7, "ZBL": 333.2, "Kr–C": 297.6, "Molière": 409.3}, {"distance_Å": 1.0, "r²SCAN": 182.8, "LDA": 179.1, "PBE0": 182.5, "ωB97M-V": 183.2, "Hartree–Fock": 187.5, "MP2": 182.0, "CCSD(T)": 183.6, "ZBL": 216.2, "Kr–C": 189.6, "Molière": 258.7}, {"distance_Å": 1.1, "r²SCAN": 109.3, "LDA": 106.1, "PBE0": 109.1, "ωB97M-V": 109.7, "Hartree–Fock": 113.9, "MP2": 108.2, "CCSD(T)": 109.9, "ZBL": 143.4, "Kr–C": 122.7, "Molière": 165.2}, {"distance_Å": 1.2, "r²SCAN": 65.05, "LDA": 62.14, "PBE0": 64.95, "ωB97M-V": 65.49, "Hartree–Fock": 69.54, "MP2": 63.63, "CCSD(T)": 65.48, "ZBL": 97.01, "Kr–C": 80.46, "Molière": 106.4}, {"distance_Å": 1.3, "r²SCAN": 37.71, "LDA": 34.97, "PBE0": 37.7, "ωB97M-V": 38.23, "Hartree–Fock": 42.23, "MP2": 36.03, "CCSD(T)": 38.01, "ZBL": 66.79, "Kr–C": 53.26, "Molière": 68.99}, {"distance_Å": 1.4, "r²SCAN": 20.6, "LDA": 17.97, "PBE0": 20.67, "ωB97M-V": 21.2, "Hartree–Fock": 25.19, "MP2": 19.3, "CCSD(T)": 20.91, "ZBL": 46.73, "Kr–C": 35.52, "Molière": 45.0}, {"distance_Å": 1.5, "r²SCAN": 9.881, "LDA": 7.345, "PBE0": 10.05, "ωB97M-V": 10.58, "Hartree–Fock": 14.61, "MP2": 8.435, "CCSD(T)": 10.15, "ZBL": 33.19, "Kr–C": 23.85, "Molière": 29.5}, {"distance_Å": 1.6, "r²SCAN": 3.268, "LDA": 0.81, "PBE0": 3.518, "ωB97M-V": 4.033, "Hartree–Fock": 8.174, "MP2": 1.709, "CCSD(T)": 3.501, "ZBL": 23.89, "Kr–C": 16.09, "Molière": 19.43}, {"distance_Å": 1.8, "r²SCAN": -3.016, "LDA": -5.346, "PBE0": -2.655, "ωB97M-V": -2.196, "Hartree–Fock": 2.275, "MP2": -5.018, "CCSD(T)": -3.0, "ZBL": 12.83, "Kr–C": 7.421, "Molière": 8.522}, {"distance_Å": 2.0, "r²SCAN": -4.848, "LDA": -7.067, "PBE0": -4.427, "ωB97M-V": -4.052, "Hartree–Fock": 0.588, "MP2": -6.67, "CCSD(T)": -4.911, "ZBL": 7.161, "Kr–C": 3.469, "Molière": 3.784}], "closest_approach": {"about": "The turning point of a head-on collision with that energy in the centre-of-mass frame, by interpolating each method's energies.", "values": [{"energy_eV": 1, "distance_Å": {"r²SCAN": 1.651, "LDA": 1.596, "PBE0": 1.658, "ωB97M-V": 1.671, "Hartree–Fock": 1.923, "MP2": 1.614, "CCSD(T)": 1.655, "ZBL": 2.752, "Kr–C": 2.333, "Molière": 2.333}, "formulas'_errors_in_%_of_r²SCAN's_distance": {"ZBL": 66.7, "Kr–C": 41.3, "Molière": 41.4}, "of_the_methods_but_Hartree–Fock": {"spread_in_%_of_r²SCAN's_distance": 4.6, "against_ZBL": "all stop the atoms closer together"}}, {"energy_eV": 3, "distance_Å": {"r²SCAN": 1.606, "LDA": 1.56, "PBE0": 1.611, "ωB97M-V": 1.622, "Hartree–Fock": 1.758, "MP2": 1.576, "CCSD(T)": 1.61, "ZBL": 2.319, "Kr–C": 2.038, "Molière": 2.058}, "formulas'_errors_in_%_of_r²SCAN's_distance": {"ZBL": 44.5, "Kr–C": 27.0, "Molière": 28.2}, "of_the_methods_but_Hartree–Fock": {"spread_in_%_of_r²SCAN's_distance": 3.9, "against_ZBL": "all stop the atoms closer together"}}, {"energy_eV": 10, "distance_Å": {"r²SCAN": 1.499, "LDA": 1.47, "PBE0": 1.501, "ωB97M-V": 1.507, "Hartree–Fock": 1.566, "MP2": 1.482, "CCSD(T)": 1.502, "ZBL": 1.884, "Kr–C": 1.722, "Molière": 1.761}, "formulas'_errors_in_%_of_r²SCAN's_distance": {"ZBL": 25.7, "Kr–C": 14.9, "Molière": 17.5}, "of_the_methods_but_Hartree–Fock": {"spread_in_%_of_r²SCAN's_distance": 2.5, "against_ZBL": "all stop the atoms closer together"}}, {"energy_eV": 30, "distance_Å": {"r²SCAN": 1.339, "LDA": 1.325, "PBE0": 1.34, "ωB97M-V": 1.343, "Hartree–Fock": 1.367, "MP2": 1.331, "CCSD(T)": 1.341, "ZBL": 1.53, "Kr–C": 1.442, "Molière": 1.496}, "formulas'_errors_in_%_of_r²SCAN's_distance": {"ZBL": 14.3, "Kr–C": 7.7, "Molière": 11.7}, "of_the_methods_but_Hartree–Fock": {"spread_in_%_of_r²SCAN's_distance": 1.3, "against_ZBL": "all stop the atoms closer together"}}, {"energy_eV": 100, "distance_Å": {"r²SCAN": 1.117, "LDA": 1.111, "PBE0": 1.117, "ωB97M-V": 1.118, "Hartree–Fock": 1.126, "MP2": 1.115, "CCSD(T)": 1.118, "ZBL": 1.192, "Kr–C": 1.148, "Molière": 1.214}, "formulas'_errors_in_%_of_r²SCAN's_distance": {"ZBL": 6.7, "Kr–C": 2.8, "Molière": 8.7}, "of_the_methods_but_Hartree–Fock": {"spread_in_%_of_r²SCAN's_distance": 0.6, "against_ZBL": "all stop the atoms closer together"}}, {"energy_eV": 300, "distance_Å": {"r²SCAN": 0.905, "LDA": 0.902, "PBE0": 0.904, "ωB97M-V": 0.905, "Hartree–Fock": 0.908, "MP2": 0.904, "CCSD(T)": 0.906, "ZBL": 0.924, "Kr–C": 0.898, "Molière": 0.967}, "formulas'_errors_in_%_of_r²SCAN's_distance": {"ZBL": 2.1, "Kr–C": -0.7, "Molière": 6.9}, "of_the_methods_but_Hartree–Fock": {"spread_in_%_of_r²SCAN's_distance": 0.4, "against_ZBL": "all stop the atoms closer together"}}, {"energy_eV": 1000, "distance_Å": {"r²SCAN": 0.67, "LDA": 0.669, "PBE0": 0.67, "ωB97M-V": 0.67, "Hartree–Fock": 0.672, "MP2": 0.671, "CCSD(T)": 0.671, "ZBL": 0.67, "Kr–C": 0.655, "Molière": 0.713}, "formulas'_errors_in_%_of_r²SCAN's_distance": {"ZBL": 0.0, "Kr–C": -2.3, "Molière": 6.4}, "of_the_methods_but_Hartree–Fock": {"spread_in_%_of_r²SCAN's_distance": 0.3, "against_ZBL": "they disagree on the sign"}}, {"energy_eV": 3000, "distance_Å": {"r²SCAN": 0.475, "LDA": 0.4744, "PBE0": 0.4749, "ωB97M-V": 0.475, "Hartree–Fock": 0.4754, "MP2": 0.4754, "CCSD(T)": 0.4755, "ZBL": 0.4768, "Kr–C": 0.4678, "Molière": 0.503}, "formulas'_errors_in_%_of_r²SCAN's_distance": {"ZBL": 0.4, "Kr–C": -1.5, "Molière": 5.9}, "of_the_methods_but_Hartree–Fock": {"spread_in_%_of_r²SCAN's_distance": 0.2, "against_ZBL": "all stop the atoms closer together"}}]}, "momentum_transfer_cross_section": {"about": "The classical scattering integral of 1 − cos θ over the impact area, at that energy in the centre-of-mass frame, by our own quadrature. A calculated curve counts only where it's positive, so the pair's attraction is left out. The nuclear stopping is the energy that the moving atom loses to one at rest, integrated over the impact area, and so is that area times half its loss in a head-on collision. It's for the elements' mean masses, and leaves out electronic stopping.", "values": [{"energy_eV": 100, "area_Å²": {"r²SCAN": 4.45, "LDA": 4.39, "PBE0": 4.44, "ωB97M-V": 4.45, "MP2": 4.42, "CCSD(T)": 4.46, "ZBL": 5.18, "Kr–C": 4.76, "Molière": 5.25}, "formulas'_errors_in_%_of_r²SCAN's_area": {"ZBL": 16.5, "Kr–C": 7.0, "Molière": 18.1}, "nuclear_stopping": {"Y on Rh": {"energy_in_the_laboratory_eV": 186, "eV_Å²": {"r²SCAN": 412.0, "ZBL": 480.0}}, "Rh on Y": {"energy_in_the_laboratory_eV": 216, "eV_Å²": {"r²SCAN": 477.0, "ZBL": 556.0}}}}, {"energy_eV": 300, "area_Å²": {"r²SCAN": 2.99, "LDA": 2.97, "PBE0": 2.99, "ωB97M-V": 2.99, "MP2": 2.99, "CCSD(T)": 3.0, "ZBL": 3.18, "Kr–C": 3.0, "Molière": 3.43}, "formulas'_errors_in_%_of_r²SCAN's_area": {"ZBL": 6.4, "Kr–C": 0.4, "Molière": 14.8}, "nuclear_stopping": {"Y on Rh": {"energy_in_the_laboratory_eV": 559, "eV_Å²": {"r²SCAN": 832.0, "ZBL": 885.0}}, "Rh on Y": {"energy_in_the_laboratory_eV": 647, "eV_Å²": {"r²SCAN": 963.0, "ZBL": 1020.0}}}}, {"energy_eV": 1000, "area_Å²": {"r²SCAN": 1.74, "LDA": 1.73, "PBE0": 1.74, "ωB97M-V": 1.74, "MP2": 1.74, "CCSD(T)": 1.74, "ZBL": 1.74, "Kr–C": 1.66, "Molière": 1.96}, "formulas'_errors_in_%_of_r²SCAN's_area": {"ZBL": -0.2, "Kr–C": -4.9, "Molière": 12.4}, "nuclear_stopping": {"Y on Rh": {"energy_in_the_laboratory_eV": 1864, "eV_Å²": {"r²SCAN": 1610.0, "ZBL": 1610.0}}, "Rh on Y": {"energy_in_the_laboratory_eV": 2157, "eV_Å²": {"r²SCAN": 1870.0, "ZBL": 1860.0}}}}, {"energy_eV": 3000, "area_Å²": {"r²SCAN": 0.915, "LDA": 0.912, "PBE0": 0.914, "ωB97M-V": 0.915, "MP2": 0.916, "CCSD(T)": 0.916, "ZBL": 0.916, "Kr–C": 0.879, "Molière": 1.04}, "formulas'_errors_in_%_of_r²SCAN's_area": {"ZBL": 0.1, "Kr–C": -3.9, "Molière": 13.3}, "nuclear_stopping": {"Y on Rh": {"energy_in_the_laboratory_eV": 5592, "eV_Å²": {"r²SCAN": 2540.0, "ZBL": 2550.0}}, "Rh on Y": {"energy_in_the_laboratory_eV": 6472, "eV_Å²": {"r²SCAN": 2940.0, "ZBL": 2950.0}}}}]}, "electronic_states": {"about": "In r²SCAN. The screening is the energy as a share of the bare nuclei's repulsion. The spin is the excess of electrons with one spin over those with the other, or 2S. Where S² is well over S(S + 1), the determinant mixes several spin states, and its spin needn't be the true ground state's. Other methods' spins are given where their lowest configuration's differs. A dipole is positive if the second atom's end is. The next configuration's energy is over the lowest's, and is given only where one that was run lies within 1 eV. It has to differ in its numbers of σ, π, δ or φ electrons, or of doubly filled orbitals.", "values": [{"distance_Å": 0.3, "screening": 0.124, "electrons": "31 σ, 37 π, 12 δ, 4 φ", "spin": 2, "S²": 2.01, "highest_filled_level_eV": -3.17, "dipole_D": 1.51, "next_configuration_eV": 0.53, "starts_tried": 16}, {"distance_Å": 0.35, "screening": 0.0987, "electrons": "32 σ, 36 π, 12 δ, 4 φ", "spin": 0, "S²": 0.23, "highest_filled_level_eV": -2.81, "dipole_D": 4.62, "spin_in_other_methods": {"Hartree–Fock": 2}, "next_configuration_eV": 0.12, "starts_tried": 17}, {"distance_Å": 0.4, "screening": 0.08, "electrons": "33 σ, 36 π, 12 δ, 3 φ", "spin": 2, "S²": 2.34, "highest_filled_level_eV": -1.75, "dipole_D": -1.26, "spin_in_other_methods": {"Hartree–Fock": 0}, "next_configuration_eV": 0.49, "starts_tried": 28}, {"distance_Å": 0.45, "screening": 0.0632, "electrons": "35 σ, 36 π, 12 δ, 1 φ", "spin": 2, "S²": 2.01, "highest_filled_level_eV": -3.11, "dipole_D": 1.76, "spin_in_other_methods": {"Hartree–Fock": 4}, "next_configuration_eV": 0.04, "starts_tried": 25}, {"distance_Å": 0.5, "screening": 0.0506, "electrons": "35 σ, 37 π, 12 δ", "spin": 2, "S²": 2.01, "highest_filled_level_eV": -3.06, "dipole_D": -1.36, "spin_in_other_methods": {"LDA": 0, "PBE0": 0, "ωB97M-V": 0, "MP2": 0, "CCSD(T)": 0}, "next_configuration_eV": 0.05, "starts_tried": 21}, {"distance_Å": 0.6, "screening": 0.0341, "electrons": "35 σ, 37 π, 12 δ", "spin": 2, "S²": 2.01, "highest_filled_level_eV": -2.61, "dipole_D": -3.63, "spin_in_other_methods": {"ωB97M-V": 0, "CCSD(T)": 0}, "next_configuration_eV": 0.39, "starts_tried": 18}, {"distance_Å": 0.7, "screening": 0.0238, "electrons": "35 σ, 37 π, 12 δ", "spin": 2, "S²": 2.01, "highest_filled_level_eV": -2.43, "dipole_D": -4.4, "spin_in_other_methods": {"ωB97M-V": 0, "Hartree–Fock": 0, "MP2": 0, "CCSD(T)": 0}, "next_configuration_eV": 0.2, "starts_tried": 17}, {"distance_Å": 0.8, "screening": 0.0164, "electrons": "36 σ, 36 π, 12 δ", "spin": 0, "S²": 0.0, "highest_filled_level_eV": -3.08, "dipole_D": -2.7, "next_configuration_eV": 0.49, "starts_tried": 12}, {"distance_Å": 0.9, "screening": 0.011, "electrons": "36 σ, 36 π, 12 δ", "spin": 0, "S²": 0.0, "highest_filled_level_eV": -3.36, "dipole_D": -2.8, "next_configuration_eV": 0.99, "starts_tried": 8}, {"distance_Å": 1.0, "screening": 0.00723, "electrons": "36 σ, 36 π, 12 δ", "spin": 0, "S²": 0.0, "highest_filled_level_eV": -3.42, "dipole_D": -3.32, "starts_tried": 8}, {"distance_Å": 1.1, "screening": 0.00476, "electrons": "36 σ, 36 π, 12 δ", "spin": 0, "S²": 0.0, "highest_filled_level_eV": -3.39, "dipole_D": -3.68, "next_configuration_eV": 0.95, "starts_tried": 8}, {"distance_Å": 1.2, "screening": 0.00309, "electrons": "36 σ, 36 π, 12 δ", "spin": 0, "S²": 0.0, "highest_filled_level_eV": -3.37, "dipole_D": -3.77, "next_configuration_eV": 0.88, "starts_tried": 8}, {"distance_Å": 1.3, "screening": 0.00194, "electrons": "36 σ, 36 π, 12 δ", "spin": 0, "S²": 0.06, "highest_filled_level_eV": -3.35, "dipole_D": -3.43, "next_configuration_eV": 0.78, "starts_tried": 12}, {"distance_Å": 1.4, "screening": 0.00114, "electrons": "36 σ, 36 π, 12 δ", "spin": 0, "S²": 0.18, "highest_filled_level_eV": -3.39, "dipole_D": -2.82, "next_configuration_eV": 0.69, "starts_tried": 13}, {"distance_Å": 1.5, "screening": 0.000587, "electrons": "36 σ, 36 π, 12 δ", "spin": 0, "S²": 0.23, "highest_filled_level_eV": -3.48, "dipole_D": -2.45, "next_configuration_eV": 0.68, "starts_tried": 12}, {"distance_Å": 1.6, "screening": 0.000207, "electrons": "36 σ, 36 π, 12 δ", "spin": 0, "S²": 0.22, "highest_filled_level_eV": -3.6, "dipole_D": -2.34, "next_configuration_eV": 0.73, "starts_tried": 13}, {"distance_Å": 1.8, "screening": -0.000215, "electrons": "36 σ, 36 π, 12 δ", "spin": 0, "S²": 0.0, "highest_filled_level_eV": -3.84, "dipole_D": -2.39, "next_configuration_eV": 0.96, "starts_tried": 14}, {"distance_Å": 2.0, "screening": -0.000384, "electrons": "36 σ, 36 π, 12 δ", "spin": 0, "S²": 0.0, "highest_filled_level_eV": -4.07, "dipole_D": -2.42, "starts_tried": 14}]}, "convergence_with_the_basis": [{"distance_Å": 0.5, "r²SCAN_eV": {"double_zeta": 2572.0, "triple_zeta": 2555.3, "quadruple_zeta": 2550.6}, "triple_over_quadruple_in_%": 0.2}, {"distance_Å": 0.9, "r²SCAN_eV": {"double_zeta": 309.4, "triple_zeta": 307.5, "quadruple_zeta": 306.5}, "triple_over_quadruple_in_%": 0.3}, {"distance_Å": 1.3, "r²SCAN_eV": {"double_zeta": 38.25, "triple_zeta": 37.71, "quadruple_zeta": 37.48}, "triple_over_quadruple_in_%": 0.6}, {"distance_Å": 1.6, "r²SCAN_eV": {"double_zeta": 3.4, "triple_zeta": 3.268, "quadruple_zeta": 3.197}, "triple_over_quadruple_in_%": 2.2}], "against_VASP": {"about": "How close VASP's PAW files can come. These are other runs than those above: r²SCAN without spin and with Fermi smearing of 0.3 eV, for the pair and its atoms, so that both codes treat spin and occupations alike. The values are free energies. VASP had its PBE-made files, a cubic box of 11 Å and the stated cutoff. Its error is against PySCF with all electrons, and includes those of its frozen cores, its overlapping spheres, its cutoff and its box, and that of PySCF's basis. The box's reached 3.5% in tests with Cs, at 3 eV. VASP's error is given as a percentage only where the all-electron repulsion is over 3 eV. A null is a run that didn't converge or finish, as VASP's may not where its spheres overlap far.", "values": [{"distance_Å": 1.0, "all_electrons_eV": 182.6, "VASP_eV": {"Y_sv and Rh at 400 eV": 103.7, "Y_sv and Rh_pv at 400 eV": 184.5, "Y_sv_GW and Rh_sv_GW at 900 eV": 187.4}, "error_in_%": {"Y_sv and Rh at 400 eV": -43.2, "Y_sv and Rh_pv at 400 eV": 1.1, "Y_sv_GW and Rh_sv_GW at 900 eV": 2.7}}, {"distance_Å": 1.1, "all_electrons_eV": 109.1, "VASP_eV": {"Y_sv and Rh at 400 eV": 55.89, "Y_sv and Rh_pv at 400 eV": 119.8, "Y_sv_GW and Rh_sv_GW at 900 eV": 112.0}, "error_in_%": {"Y_sv and Rh at 400 eV": -48.8, "Y_sv and Rh_pv at 400 eV": 9.8, "Y_sv_GW and Rh_sv_GW at 900 eV": 2.7}}, {"distance_Å": 1.2, "all_electrons_eV": 64.78, "VASP_eV": {"Y_sv and Rh at 400 eV": 31.23, "Y_sv and Rh_pv at 400 eV": 78.91, "Y_sv_GW and Rh_sv_GW at 900 eV": 65.93}, "error_in_%": {"Y_sv and Rh at 400 eV": -51.8, "Y_sv and Rh_pv at 400 eV": 21.8, "Y_sv_GW and Rh_sv_GW at 900 eV": 1.8}}, {"distance_Å": 1.3, "all_electrons_eV": 37.44, "VASP_eV": {"Y_sv and Rh at 400 eV": 21.03, "Y_sv and Rh_pv at 400 eV": 49.51, "Y_sv_GW and Rh_sv_GW at 900 eV": 37.77}, "error_in_%": {"Y_sv and Rh at 400 eV": -43.8, "Y_sv and Rh_pv at 400 eV": 32.2, "Y_sv_GW and Rh_sv_GW at 900 eV": 0.9}}, {"distance_Å": 1.4, "all_electrons_eV": 20.33, "VASP_eV": {"Y_sv and Rh at 400 eV": 14.45, "Y_sv and Rh_pv at 400 eV": 28.1, "Y_sv_GW and Rh_sv_GW at 900 eV": 20.34}, "error_in_%": {"Y_sv and Rh at 400 eV": -28.9, "Y_sv and Rh_pv at 400 eV": 38.2, "Y_sv_GW and Rh_sv_GW at 900 eV": 0.0}}, {"distance_Å": 1.5, "all_electrons_eV": 9.633, "VASP_eV": {"Y_sv and Rh at 400 eV": 7.699, "Y_sv and Rh_pv at 400 eV": 13.79, "Y_sv_GW and Rh_sv_GW at 900 eV": 9.542}, "error_in_%": {"Y_sv and Rh at 400 eV": -20.1, "Y_sv and Rh_pv at 400 eV": 43.2, "Y_sv_GW and Rh_sv_GW at 900 eV": -0.9}}, {"distance_Å": 1.6, "all_electrons_eV": 3.032, "VASP_eV": {"Y_sv and Rh at 400 eV": 2.466, "Y_sv and Rh_pv at 400 eV": 4.99, "Y_sv_GW and Rh_sv_GW at 900 eV": 2.929}, "error_in_%": {"Y_sv and Rh at 400 eV": -18.7, "Y_sv and Rh_pv at 400 eV": 64.6, "Y_sv_GW and Rh_sv_GW at 900 eV": -3.4}}, {"distance_Å": 1.8, "all_electrons_eV": -3.236, "VASP_eV": {"Y_sv and Rh at 400 eV": -3.196, "Y_sv and Rh_pv at 400 eV": -2.884, "Y_sv_GW and Rh_sv_GW at 900 eV": -3.306}}, {"distance_Å": 2.0, "all_electrons_eV": -5.057, "VASP_eV": {"Y_sv and Rh at 400 eV": -4.999, "Y_sv and Rh_pv at 400 eV": -4.965, "Y_sv_GW and Rh_sv_GW at 900 eV": -5.093}}, {"distance_Å": 2.2, "all_electrons_eV": -5.15, "VASP_eV": {"Y_sv and Rh at 400 eV": -5.129, "Y_sv and Rh_pv at 400 eV": -5.112, "Y_sv_GW and Rh_sv_GW at 900 eV": -5.164}}]}, "notes_on_the_results": {"doubts": ["At 0.6, 1.4, 1.5, 1.6 Å a coupled-cluster amplitude is over 0.25, so one determinant describes the pair poorly, and MP2 and CCSD(T) are less sure there.", "At 1.5, 1.6, 1.8, 2 Å MP2 is over 1.5 eV and over 10% from CCSD(T), so its second order isn't enough there."]}, "run_times": ["a free atom's levels in PySCF, in r²SCAN and then Hartree–Fock, to choose its frozen core, 2 runs (1 atoms): 4 to 23 s each on 16 vCPUs (AMD EPYC).", "all-electron runs of a free atom in PySCF: a search of its configurations in r²SCAN, and then LDA, PBE0, ωB97M-V, Hartree–Fock, MP2 and CCSD(T), 2 runs (1 atoms): 101 to 159 s each on 16 vCPUs (AMD EPYC, Intel Xeon).", "all-electron runs of the pair at each distance in PySCF: a search of its configurations in r²SCAN, and then LDA, PBE0, ωB97M-V, Hartree–Fock, MP2 and CCSD(T) (2 atoms): 8,070 s on 32 vCPUs (AMD EPYC).", "a search of the pair's configurations, in all-electron Hartree–Fock in PySCF (2 atoms): 2,424 s on 16 vCPUs (Intel Xeon).", "all-electron runs of a free atom in PySCF, from each high-spin filling of its s and d orbitals: r²SCAN, LDA, PBE0, ωB97M-V, Hartree–Fock, MP2 and CCSD(T), 2 runs (1 atoms): 120 to 159 s each on 16 vCPUs (AMD EPYC).", "all-electron r²SCAN single points without spin in PySCF, of the pair and its atoms (2 atoms): 222 s on 16 vCPUs (Intel Xeon)."]}